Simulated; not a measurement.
{"formula": "Au4AlSn5", "space_group": "C2/m", "property": "Mössbauer parameters", "of": {"nucleus": "197Au"}, "method": {"name": "r²SCAN", "program": "dft", "known_error": "Those of linear gold(I) were 11 to 38% too small, and those of square-planar gold(III) up to 1.9 mm/s off, most of all where the measured one is near zero."}, "notes": ["Spin–orbit coupling is left out, which can move the gradients at and beside Au and Sn. In our tests it moved some heavy elements' by next to nothing, and Bi's in Bi₂Se₃ by over half.", "Where the asymmetry is near 1, the signs and Vzz's axis say little.", "The line was fitted to shifts from −1.47 to +2.45 mm/s, so one outside that range may be further off."], "values": {"sites": {"Au1": {"isomer_shift_mm_per_s": null, "quadrupole_splitting_mm_per_s": -1.28, "Vzz_1e21_V_per_m2": -10.8, "asymmetry": 0.84, "Vzz_axis": "at 20° to its shortest bond (to Al)"}, "Au2": {"isomer_shift_mm_per_s": null, "quadrupole_splitting_mm_per_s": 0.96, "Vzz_1e21_V_per_m2": 8.99, "asymmetry": 0.19, "Vzz_axis": "at 56° to its shortest bond (to Al)"}}}, "structure": {"cell": {"a": 18.194, "b": 4.17, "c": 6.953, "beta": 113.74}, "sites": [["Au", "4i", 0.1517, 0, 0.0654], ["Au", "4i", 0.4724, 0, 0.1932], ["Al", "2a", 0, 0, 0], ["Sn", "2c", 0, 0, 0.5], ["Sn", "4i", 0.3159, 0, 0.1894], ["Sn", "4i", 0.3611, 0, 0.673]], "relaxed_in": "r²SCAN", "starting_structure": "a calculated one from the Alexandria database"}, "ground_state": {"method": "r²SCAN", "program": "dft", "energy_above_hull_meV_per_atom": 126, "magnetic_order": "none"}, "notes_on_the_results": {"notes": ["The parameters are for atoms at rest. Velocities are for the γ ray of 77.3 keV. The splitting has the sign of eQVzz, for the ground level's tabulated quadrupole moment Q of +547 mb (Stone, IAEA, INDC(NDS)-0833, 2021). A site's number counts its element's sites in the structure's order.", "At Au1 the isomer shift comes out as +3.57 mm/s.", "At Au2 the isomer shift comes out as +4.11 mm/s.", "By Löwdin's projections in the DFT code, Au1's d orbitals hold 9.61 electrons, and dxy + dx²−y² − (dxz + dyz)/2 − dz² is +0.05, with z along the axis of Vzz; Au2's d orbitals hold 9.61 electrons, and dxy + dx²−y² − (dxz + dyz)/2 − dz² is −0.04, with z along the axis of Vzz. These counts move charge from anions to cations, so they compare only between sites with like neighbours, and to about 0.03 electron. A positive imbalance makes Vzz more positive, but uneven p orbitals, which aren't counted, often outweigh it.", "The isomer shift is against a source in Pt, from the density at the nucleus by a straight line that is fitted to the measured shifts of 12 sites. It misses those by nearly a fifth of their range, so the shift isn't given as a value."]}, "run_times": {"this_property": ["r²SCAN single point with electric field gradients (10 atoms, 1,728 k-points): 72 s on 16 vCPUs (Intel Xeon).", "r²SCAN single point with electric field gradients on a coarser k-mesh as a check (10 atoms, 800 k-points): 62 s on 4 vCPUs (Intel Xeon).", "r²SCAN single point (10 atoms, 405 k-points): 9 s on 16 vCPUs (AMD EPYC).", "Together these used 26 vCPU-minutes."]}}